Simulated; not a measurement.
{"formula": "TaFe2Pd9", "space_group": "P4/mmm", "property": "magnetocrystalline anisotropy and orbital moments", "method": {"name": "r²SCAN with spin–orbit coupling, in the projected form, by second variation, summed by tetrahedra", "program": "dft", "known_error": "On 20 ferromagnetic metals in our tests, given their measured structures and orders, it had the measured easy direction for 16 and the anisotropy constant within a factor of two for 10, but another order can reverse its sign. r²SCAN has no unique form for spins that can tilt. On 60 random magnets with small cells, in the DFT code but with smearing, older PAW data and coarser k-meshes, the spin–orbit part in its multicollinear form, which we trust less, differed from the projected form's by a median of 21%, and had the other sign for 6. In the projected form, second variation came within 10% of self-consistent runs for 56 of the 58 of those that had both."}, "notes": ["With so heavy an element, second variation can be a third off a self-consistent result.", "The anisotropy is for 0 K, and includes the dipolar energy. We haven't tested the orbital moments against measurements.", "An element's sites are numbered as they come in the structure.", "The remaining notes are on the crystal's structure and ground state.", "r²SCAN puts the magnetic metals Cr, Fe and Co too low in energy beside many of their compounds, so one that has been made can seem unstable, most of all where that element is among its competing phases.", "r²SCAN can give a metal moments that are too large, or that the real one lacks, and can choose the wrong order."], "caution": "The crystal's structure or ground state is in some doubt; see the notes after the results.", "structure": {"cell": {"a": 3.886, "c": 11.681}, "sites": [["Ta", "1a", 0, 0, 0], ["Fe", "2g", 0, 0, 0.3411], ["Pd", "1c", 0.5, 0.5, 0], ["Pd", "2e", 0, 0.5, 0.5], ["Pd", "2h", 0.5, 0.5, 0.3326], ["Pd", "4i", 0, 0.5, 0.1656]], "relaxed_in": "r²SCAN", "starting_structure": "a guess, made by putting other elements into a known structure and scaling its cell"}, "values": {"anisotropy_constant_MJ_per_m3": 0.087, "anisotropy_energy_meV_per_magnetic_atom": 0.048, "easy_axis": "c", "hard_axis": "b", "direction_is_clear_of_the_k_point_error": true, "orbital_moments_μB": {"spins along c": {"Fe": 0.061, "Pd2": 0.028, "Pd4": 0.004}, "spins along a": {"Fe": 0.065, "Pd2": 0.026, "Pd4": 0.005}}}, "ground_state": {"method": "r²SCAN", "program": "dft", "energy_above_hull_meV_per_atom": 3, "magnetic_order": "antiferromagnetic"}, "notes_on_the_results": {"notes": ["In the calculated order, spins are parallel out to 3.71 Å, and opposed in half of the Fe–Fe pairs at 3.89 Å and in half at 5.37 Å. The real crystal's pattern can be another.", "Spin–orbit coupling is added to the collinear state by second variation. In r²SCAN the spin moments within atomic spheres are Fe ±3.64; Pd2 ±0.21 and 0.00; Pd4 ±0.04 and 0.00 μB.", "The easiest direction is c. Spins along a cost 0.048 meV per magnetic atom more, and along b, the hardest, 0.054. The barrier between the first two is K = 0.087 MJ/m³, to within about 0.011 from the k-points and how they are summed. The order has less symmetry than the crystal, and this is for the domain whose spins are reversed by the shortest step along b and kept by that along a.", "In meV per magnetic atom, the energy along a less that along c is made of +0.062 from spin–orbit coupling in second variation with smearing, −0.005 from removing the smearing and −0.009 from the dipolar fields between the atoms (without a sample's shape). Half the change in each element's spin–orbit energy is Ta +0.004, Fe −0.035, Pd +0.104. That splits what two elements cause together equally between them, and would add up to the first part if second order were exact.", "Orbital moments are means over a site's atoms, projected on orthogonalised (Löwdin) atomic orbitals, in second variation, and positive where parallel to the atom's spin.", "The dipolar part is summed over the spin density of the run without spin–orbit coupling. It leaves out each atom's field on itself, taking an atom to be all the points that lie nearest to it.", "In its projected form, r²SCAN sees the spin density only along the direction that is being tested, so a tilt of the spins away from that direction has no exchange field.", "The finest k-mesh has 1,440 points. The directions' energies are summed on it by tetrahedra, which have no smearing but converge more slowly with the k-mesh. The density, the spin and orbital moments and the elements' shares have a Gaussian smearing of 0.1 eV. The PAW data and the cutoff, of 561 eV, are the defaults of the DFT code.", "The remaining notes are on the crystal's structure and ground state.", "In its magnetic order, a distortion strains the crystal by up to 0.3%, which is averaged out in the structure that is given."]}, "run_times": {"this_property": ["r²SCAN single point (24 atoms, 180 k-points, spin-polarised): 32 s on 16 vCPUs (Intel Xeon).", "NumPy and SciPy, dipolar sum over the spin density: 7 s on 16 vCPUs (Intel Xeon).", "r²SCAN single point with force-theorem magnetic anisotropy, continued from the converged state (24 atoms, 180 k-points, 1,440-point k-mesh for the non-self-consistent bands, spin-polarised): 6.8 min on 16 vCPUs (Intel Xeon).", "Together these used 2.0 vCPU-hours."]}}